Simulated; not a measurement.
{"formula": "Fe4CuAl5", "space_group": "P4/mmm", "property": "magnetic moments under pressure", "method": {"name": "r²SCAN, from cells of slightly less and more volume with the shape and atoms relaxed, at 0 K", "program": "dft", "known_error": "In our tests of r²SCAN on three strongly magnetic metals, the net moment's fall with pressure was within 12% of the measured one in two of them, but three times too small in YFe₂, and in 29 crystals whose d ln m/d ln V was 1 or more, another meta-GGA found no magnetic order in half, and typically differed by a factor of two in the rest."}, "notes": ["The remaining notes are on the crystal's structure and ground state.", "r²SCAN puts the magnetic metals Cr, Fe and Co too low in energy beside many of their compounds, so one that has been made can seem unstable, most of all where that element is among its competing phases.", "r²SCAN can give a metal moments that are too large, or that the real one lacks, and can choose the wrong order."], "caution": "The crystal's structure or ground state is in some doubt; see the notes after the results.", "values": {"log_moment_slope_with_log_volume": 2.21, "hydrostatic_bulk_modulus_GPa": 120}, "structure": {"cell": {"a": 2.973, "c": 14.007}, "sites": [["Fe", "2g", 0, 0, 0.2032], ["Fe", "2g", 0, 0, 0.4052], ["Cu", "1a", 0, 0, 0], ["Al", "1d", 0.5, 0.5, 0.5], ["Al", "2h", 0.5, 0.5, 0.1071], ["Al", "2h", 0.5, 0.5, 0.3007]], "relaxed_in": "r²SCAN", "starting_structure": "a calculated one from the Alexandria database"}, "ground_state": {"method": "r²SCAN", "program": "dft", "energy_above_hull_meV_per_atom": 40, "magnetic_order": "antiferromagnetic"}, "notes_on_the_results": {"notes": ["With 2% less and more volume (steps of 0.02 in ln V), and the shape and atoms relaxed, in the same magnetic order, the pressure changes by +2.51 and −2.29 GPa, which is a bulk modulus of 120 GPa. Each 1% of volume changes a by 0.37% and c by 0.26%.", "The integral of the spin density's size, which is 0.86 μB per atom, changes by −4.54% when squeezed and by +4.30% when stretched, so d ln m/d ln V is 2.21.", "The remaining notes are on the crystal's structure and ground state.", "Another structure of this formula, one from Alexandria in space group P4/mmm too, with much the same sites but 4% larger in volume, lies 19 meV per atom below the crystal."]}, "run_times": {"this_property": ["r²SCAN relaxation in a fixed cell, 5 runs (20 atoms, 392 k-points, spin-polarised): from 26 s (3 steps) to 65 s (4 steps) on 16 vCPUs, summing to 3.4 min."]}}